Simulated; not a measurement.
{"formula": "Ba3Th2NpN6", "space_group": "C2/m", "property": "magnetic ground state among collinear orders", "method": {"name": "r²SCAN", "program": "dft", "known_error": "On compounds of Ce, Yb and the actinides in our tests, it told rightly whether a magnet has a net moment or is an antiferromagnet in 29 of 41, and gave moments to 30 of 43 that have no magnetic order."}, "notes": ["The moments are spins alone, and a site's is that within a sphere whose radius is about 0.4 of its atom's shortest bond.", "A label such as N2 counts that element's sites, in the structure's order.", "The values with spin–orbit coupling rest on a further run, with no atom moved and the spins started along c. All the others leave it out. A small change in an actinide's spin doesn't show that the coupling matters little.", "A partly filled 5f shell has several states in r²SCAN, and a calculation can end in one that is up to 0.1 eV per atom above the lowest, with another gap and another ranking of the magnetic orders. In our tests, r²SCAN's volumes for metals with moments on uranium, plutonium or americium ran from 6% too small to 15% too large.", "The moments on neptunium are the spins alone, without the orbital moment, which opposes the spin and is usually as large or larger. The real moments on neptunium, and their order, may be quite different, and in many such metals they vanish.", "DFT can miss strong correlation in the 5f bands of neptunium, so the real states at the Fermi level may be quite different.", "r²SCAN can give a metal moments that are too large, or that the real one lacks, and can choose the wrong order."], "caution": "Some of these results are doubtful; see the notes after them.", "values": {"magnetic_order": "antiferromagnetic", "kind_of_order_is_decided_in_this_method": false, "net_moment_μB_per_formula_unit": 0.0, "site_moments_μB": {"Np": [1.93, -1.93], "N2": [0.08, -0.08]}, "with_spin_orbit": {"sizes_of_spin_moments_μB": {"Np": 1.73}}, "without_it_on_the_same_k_points": {"sizes_of_spin_moments_μB": {"Np": 1.96}}, "list_of_orders": [{"order": "parallel spins", "energy_meV_per_magnetic_atom": 0}, {"order": "the ground state's order (spins opposed in half of the Np–Np pairs at 6.39 Å and none at 6.76 Å)", "energy_meV_per_magnetic_atom": 1.2}, {"order": "spins opposed in none of the Np–Np pairs at 6.39 Å and all at 6.76 Å", "energy_meV_per_magnetic_atom": 3.1}, {"order": "spins opposed in all of the Np–Np pairs at 6.39 Å and none at 6.76 Å", "energy_meV_per_magnetic_atom": 3.2}]}, "structure": {"cell": {"a": 6.44, "b": 11.032, "c": 6.763, "beta": 108.52}, "sites": [["Ba", "2a", 0, 0, 0], ["Ba", "4g", 0, 0.3348, 0], ["Th", "4h", 0, 0.1645, 0.5], ["Np", "2d", 0, 0.5, 0.5], ["N", "4i", 0.2363, 0, 0.6947], ["N", "8j", 0.2125, 0.348, 0.6779]], "relaxed_in": "r²SCAN", "starting_structure": "a calculated one from the Alexandria database"}, "ground_state": {"method": "r²SCAN", "program": "dft", "energy_above_hull_meV_per_atom": 26}, "notes_on_the_results": {"notes": ["By their coarse meshes of k-points, the list's energies can be several meV off.", "The magnetic order is undecided, since the lowest states are too close to rank with confidence. One of them has a net moment of 2.1 μB per formula unit, and the values are for another. Spins are opposed in half of the Np–Np pairs at 6.39 Å and in all at 6.44 Å. The spins form alternating (110) layers, 5.3 Å apart. With its spins parallel, the net moment is 2.09 μB per formula unit, which counts the spin outside the spheres too.", "This is the lowest state found from 13 collinear starts. The list's distances and energies, per Np, are from rougher runs with fewer k-points, on one structure close to the final one. With the two compared states relaxed and with the full k-points, this state lies 0.4 meV per Np below parallel spins. The list leaves out further states, from +4.0 up."]}}